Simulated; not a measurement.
{"formula": "Nb2O5", "space_group": "C2/c", "property": "doping limits", "method": {"name": "r²SCAN supercells of the charged native defects, at one k-point, corrected for their size, and set against HSE06's band edges, with the energies of some that come near setting a limit from a larger supercell of 168 atoms", "program": "VASP 6.6.1, with our DFT code for the band edges and the permittivity, and pydefect 0.10.1 for the correction", "known_error": "Where two crystals' limits differed by 0.75 eV or more, the one with the lower value had reached the higher measured carrier density in 26 of 26 p-type pairs, mostly against three oxides, and 36 of 47 n-type ones, and in wide gaps the limits can be too hopeful by 0.7 eV or more."}, "notes": ["The limits are from vacancies of Nb and O; interstitial Nb and O; the antisites O on Nb and Nb on O. Net charges are in brackets, with any spin. With its electrons paired, each is taken at its usual charges, or, if it has none, at growing charges of both signs, up to one that is too great for it, and beyond 4 only as far as its ions' full charges lead. Unpaired electrons are tried where one of those states has a level for them. A listed state needn't be the defect's stable one anywhere in the gap, and at a high charge may include carriers that the host traps beside it. The supercell has 70 atoms, and its images lie 9.7 Å apart. There, at one mean-value k-point, away from Γ, VASP relaxed 62 defect structures with PBEsol, and then, with r²SCAN, each defect's best at each charge that it held. A relaxation stops, often at its first step in the second functional, once it is predicted to gain under 4 meV more in the first or 8 meV in the second, and that gain is counted. One that runs out of steps may have up to 50 meV left. The size correction (after Kumagai and Oba) uses a static permittivity of 17 to 58 by axis.", "A limit is the Fermi level at which the first of these native defects costs nothing, and says nothing of whether a dopant dissolves or is shallow.", "Aligned by the mean electrostatic potential, HSE06's valence-band top lies 0.70 eV below r²SCAN's, and its conduction-band bottom 0.35 eV above r²SCAN's, whose gap is 3.02 eV with the supercell's settings. HSE06 can make a gap this wide too narrow, and both limits too hopeful. In our tests the limits were up to 0.7 eV too hopeful in main-group oxides and nitrides, and the gaps fell shortest in salts, while those of titanates and a tantalate were about right. The chemical potentials are bounded by the crystal's competing phases, calculated in our DFT code with r²SCAN at 0 K, and by O₂ at 1000 K and 1 bar, with free energies from CODATA and the NIST-JANAF tables. Any lower form of its own formula is ignored.", "The remaining notes are on the crystal's structure and ground state.", "In a wide-gap oxide of Ti, V, Nb, Ta, Mo or W, the gap in r²SCAN is typically 0 to 15% below the measured edge of absorption, by our tests."], "structure": {"cell": {"a": 12.795, "b": 4.893, "c": 5.579, "beta": 104.56}, "sites": [["Nb", "8f", 0.1403, 0.2423, 0.251], ["O", "4e", 0, 0.1058, 0.25], ["O", "8f", 0.1099, 0.4453, 0.9733], ["O", "8f", 0.2055, 0.07, 0.6281]], "relaxed_in": "r²SCAN", "starting_structure": "a measured one from the Crystallography Open Database"}, "values": {"host_band_gap_eV": 4.07, "p_type_limit_above_valence_band_eV": 1.82, "n_type_limit_below_conduction_band_eV": -0.35, "growth_for_these_limits": "the best for each doping"}, "ground_state": {"method": "r²SCAN", "program": "our DFT code", "energy_above_hull_meV_per_atom": 0, "magnetic_order": "none"}, "notes_on_the_results": {"notes": ["With r²SCAN, VASP also relaxed the defects that come within 0.2 eV of setting a limit in a larger supercell, of 168 atoms whose images lie 12.8 Å apart, and corrected them likewise. That changed their energies by +0.34 eV for interstitial Nb (5+), +0.98 eV for Nb on O (7+) and +0.53 eV for the Nb vacancy (5−). The results include those changes, while the structures and the other defects' energies are the first cell's. The first cell alone gave a p-type limit of 1.88 eV and an n-type limit of −0.24 eV. In our tests, doubling the cell once more moved such defects' pinning levels by 0.03 eV on average, either way, and by 0.16 at most.", "p-type limit: 1.82 eV, counted from the valence-band top into the gap. With the Fermi level there, interstitial Nb (5+) costs nothing. This is in the growth that favours p-type doping most, with chemical potentials, counted from the elements at 0 K, of −7.36 eV for Nb and −1.10 eV for O, in equilibrium with O₂ gas at 1000 K and 1 bar.", "In that growth, with the Fermi level at the valence-band top, the formation energies, in the order in which the donors would pin it, are −9.08 eV for interstitial Nb (5+), −11.52 eV for Nb on O (7+), −3.06 eV for the O vacancy (2+), −6.05 eV for interstitial Nb (4+, spin 1/2), −8.13 eV for Nb on O (6+, spin 1/2), −5.17 eV for Nb on O (5+), −1.87 eV for Nb on O (4+, spin 1/2), 1.68 eV for Nb on O (3+), 4.82 eV for Nb on O (2+, spin 1/2) and 8.04 eV for Nb on O (+). Interstitial Nb (5+) has 6 O at 1.89 to 2.18 Å.", "n-type limit: −0.35 eV, counted from the conduction-band bottom into the gap, and so inside the band. Only with the Fermi level there would the Nb vacancy (5−) cost nothing. In a gap this wide, the error in that edge leaves it open whether n-type doping is hindered. This is in the growth that favours n-type doping most, with chemical potentials, counted from the elements at 0 K, of −2.12 eV for Nb and −3.20 eV for O, in equilibrium with solid Nb₁₂O₂₉ from the Materials Project.", "In that growth, with the Fermi level at the conduction-band bottom, the formation energies, in the order in which the acceptors would pin it, are 1.75 eV for the Nb vacancy (5−), 1.56 eV for interstitial O (2−), 5.86 eV for O on Nb (5−), 7.13 eV for O on Nb (4−, spin 1/2), 7.76 eV for O on Nb (3−, spin 1), 3.36 eV for interstitial O (−, spin 1/2), 3.82 eV for Nb on O (−), 10.27 eV for O on Nb (2−, spin 1/2) and 12.85 eV for O on Nb (−). Around the Nb vacancy (5−), its 5 nearest O (at first 1.80 to 2.13 Å away) move about 0.15 Å outwards.", "O on Nb (+) is left out, since it doesn't hold that charge here, and takes electrons from the valence band or from distant atoms. O on Nb (7−), O on Nb (6−), Nb on O (3−) and Nb on O (2−) are left out, since each doesn't hold that charge here, and gives electrons to the conduction band or to distant atoms. Whether a defect holds a charge was tested only in PBEsol or r²SCAN, so a state that is left out might be held with the Fermi level between r²SCAN's band edge and HSE06's. The n-type limit lies beyond r²SCAN's own band edge, so such a state could pin the Fermi level sooner."]}, "run_times": {"this_property": ["Our DFT code, r²SCAN single point (14 atoms, 60 k-points): 4 s on 4 vCPUs (AMD EPYC).", "Our DFT code, HSE06 single point with band energies (14 atoms, 36 k-points, bands at 7 k-points): 54 s on 16 vCPUs (AMD EPYC).", "Our DFT code, r²SCAN single point with band energies (14 atoms, 120 k-points, bands at 4 k-points): 5 s on 4 vCPUs (AMD EPYC).", "Our DFT code, r²SCAN DFPT Γ-point phonons, permittivity and Born charges with their ground state (14 atoms, 60 k-points, 60-point k-mesh for the density and further k-points of its own for the field's response): 16 s on 16 vCPUs (AMD EPYC).", "pydefect, finite-size charge corrections, 86 runs: 2 to 3 s each on 4 vCPUs, summing to 3.0 min.", "Its runs, timed or not, include those on the perfect crystal, and any on an element, but not those behind its hull of competing phases."]}}